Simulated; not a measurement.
{"formula": "Rb2P3", "space_group": "Fmmm", "property": "electric field gradients and quadrupole couplings", "method": {"name": "r²SCAN+rVV10", "program": "dft", "known_error": "In our tests on 74 crystals, 83 quadrupole couplings of various elements lay typically 10% from the measured ones, and within 25% four times in five, though small ones can be far off."}, "notes": ["The gradients are for atoms at rest. Vzz is the tensor's principal value of largest size. A coupling is the size of eQVzz/h, for the isotope's tabulated quadrupole moment Q (Stone, IAEA, INDC(NDS)-0833, 2021). A site's number counts its element's sites in the structure's order."], "caution": "Some of these results are doubtful; see the notes after them.", "values": {"sites": {"Rb1": {"Vzz_1e21_V_per_m2": 2.64, "asymmetry": 0.37, "Vzz_axis": "along a", "isotope": "87Rb", "quadrupole_coupling_size_MHz": 8.53, "highest_NQR_line_MHz": 4.36}, "Rb2": {"Vzz_1e21_V_per_m2": 3.74, "asymmetry": 0.58, "Vzz_axis": "along c", "isotope": "87Rb", "quadrupole_coupling_size_MHz": 12.1, "highest_NQR_line_MHz": 6.36}, "P1": {"Vzz_1e21_V_per_m2": 6.68, "asymmetry": 0.92}, "P2": {"Vzz_1e21_V_per_m2": 6.93, "asymmetry": 0.95}}}, "structure": {"cell": {"a": 8.931, "b": 9.609, "c": 14.53}, "sites": [["Rb", "8f", 0.25, 0.25, 0.25], ["Rb", "8h", 0, 0.22, 0], ["P", "8i", 0, 0, 0.3508], ["P", "16n", 0.2083, 0, 0.4259]], "relaxed_in": "r²SCAN+rVV10", "starting_structure": "a measured one from the Crystallography Open Database"}, "ground_state": {"method": "r²SCAN+rVV10", "program": "dft", "energy_above_hull_meV_per_atom": 0, "magnetic_order": "none"}, "notes_on_the_results": {"notes": ["Where the asymmetry is near 1, Vzz's sign and axis say little.", "The remaining notes are on the crystal's structure and ground state.", "At its size, the gap in r²SCAN+rVV10 is typically 20 to 40% too narrow, by our tests, and can be under half the real one."]}, "run_times": {"this_property": ["r²SCAN+rVV10 single point with electric field gradients (10 atoms, 147 k-points): 14 s on 4 vCPUs (AMD EPYC)."]}}